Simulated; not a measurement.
{"formula": "CaPdZn", "space_group": "C2/m", "property": "orbital make-up of the electronic states", "method": {"name": "r²SCAN, with Löwdin's projections of the states", "program": "our DFT code", "known_error": "In our tests on 61 crystals, our DFT code and VASP agreed within 0.05 eV on a centre and 1 point on a share nine times in ten, but another choice of orbitals often changes a share by 10 to 60% of itself, and typically moves a centre by 0.1 eV, or by 0.3 for an early metal's d and 0.7 for a metal's p."}, "notes": ["Our DFT code projects the states on free atoms' orbitals, made orthogonal by Löwdin's method, and our own script averages over energy, so counts and shares are approximate.", "A shell's centre is the mean energy of the middle 80% of its filled states, over all its element's atoms, and its marks are the means around their 10% and 90% points. Its count includes its share of the bonds, so a formally empty shell has one too.", "In our tests against measurement (in arXiv:1505.05245 and arXiv:2007.11150), r²SCAN put the d states of Zn and Cd 1.6 to 3.2 eV too high.", "Energies are from the Fermi level, and states are counted down to −12 eV, or −17 for Zn 3d. A shell may have gaps between its marks, so its centre is a mean and needn't be a level. Weight in a distant band can pull a mark far out, and the centre too.", "Densities of states are of both spins, and are converged to about 5%, except beside narrow peaks and in dips. Those at the Fermi level are averaged over about 0.1 eV, so beside a steep edge they take in its tail.", "The empty d shell of Ca is projected on for the shares, and not for the counts.", "The d shell of Ca is wide enough to take in part of the neighbours' states, so its weight at the Fermi level can be too high."], "caution": "Some of these results are doubtful; see the notes after them.", "structure": {"cell": {"a": 10.302, "b": 4.376, "c": 7.09, "beta": 130.74}, "sites": [["Ca", "4i", 0.0552, 0, 0.3088], ["Pd", "4i", 0.3336, 0, 0.2747], ["Zn", "4i", 0.3333, 0, 0.9051]], "relaxed_in": "r²SCAN", "starting_structure": "a calculated one from the Alexandria database"}, "values": {"filled_shells": {"Pd 4d": {"electrons_per_atom": 9.7, "centre_eV": -3.02, "lower_mark_eV": -4.0, "upper_mark_eV": -2.0}, "Zn 3d": {"electrons_per_atom": 10.0, "centre_eV": -7.4, "lower_mark_eV": -7.6, "upper_mark_eV": -7.2}}, "states_at_the_fermi_level_per_eV_per_atom": 0.4, "mean_states_per_eV_per_atom_in_ranges_from_the_fermi_level": {"−1.5 to 0 eV": 0.35, "−0.3 to 0 eV": 0.33, "0 to 0.3 eV": 0.45, "0 to 1.5 eV": 0.54}, "shares_at_the_fermi_level_percent": {"Ca 3d": 30, "Pd 4d": 12, "the rest": 58}, "states_at_the_fermi_level_per_eV_per_atom_of_its_element": {"Ca 3d": 0.35, "Pd 4d": 0.14, "Zn 3d": 0.006}}, "ground_state": {"method": "r²SCAN", "program": "our DFT code", "energy_above_hull_meV_per_atom": 43, "magnetic_order": "none"}, "notes_on_the_results": {"notes": ["Within 1.5 eV of the Fermi level the density of states, per eV and atom and averaged over about 0.1 eV, is highest (0.63) at +0.95 eV. Within 1.5 eV of the Fermi level it is lowest (0.28) at −0.30 eV.", "The rest of the states lies in shells that aren't named, such as most elements' outer s, or in no orbital, as between the atoms. At the Fermi level it is so large that the named shells are a poor description. Most metals' empty p shells aren't projected on, so their neighbours' counts and shares take in part of that weight.", "The remaining notes are on the crystal's structure and ground state.", "The crystal lies 43 meV per atom above another structure of this formula, one from the Materials Project in space group Pnma."]}, "run_times": {"this_property": ["Our DFT code, r²SCAN single point with density of states, 2 runs (6 atoms, 9×9×9 k-mesh, 17×17×17 k-mesh for the density of states): 57 to 89 s each on 16 vCPUs (Intel Xeon).", "Of these, the runs added for the analysis of the shells (methods run: r²SCAN) used 15 vCPU-minutes.", "Of these, the runs added for the analysis of the Fermi level (methods run: r²SCAN) used 24 vCPU-minutes.", "A calculation may also rest on runs that weren't added for it."]}}